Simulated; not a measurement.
{"fragment": "CCCHCH(O)O", "formula": "C4H2O2", "face": "W(110)", "about": "Part of a network of reactions for the thermal atomic layer deposition of W on itself. The slab was cut from the crystal at rev-vdW-DF2's lattice (a = 3.172 Å), and is 6.7 Å thick, with its lowest 50% of atoms held. In rev-vdW-DF2's tests of this slab with Cl, CO and an adatom, a finer k-mesh than the energies' moved an energy of adsorption by up to 0.04 eV (2.1%), a wider cell (where the site was the same) by 0.010 eV (0.5%), and more held layers by 0.02 eV (0.8%), where the percentages are of those energies' mean size.", "method": "Plane-wave PAW DFT. rev-vdW-DF2 made the structures and vibrations, from starts that learned potentials proposed, and r²SCAN+rVV10, optB88-vdW and RPBE are single points on those structures. optB88-vdW is close kin to rev-vdW-DF2, so their agreement shows little, and RPBE has no dispersion, so it binds large fragments too weakly. A star marks what is adsorbed. Each fragment is alone in its cell on a clean face, where a film that grows is crowded and rough. Energies are electronic, with no zero-point energy unless they say so. The slab is W64, with its lowest 32 atoms held, in a cell of 1.14 nm² by 22.5 Å, with a dipole correction. Its k-mesh is 3×3 for structures and 3×3 for energies, which are extrapolated from a Gaussian smearing of 0.2 eV. Each energy had a search for lower electronic states. rev-vdW-DF2's also tested for a magnet, and the other methods have spin only where it found one. Free molecules and solids were relaxed in rev-vdW-DF2 too, in cells and meshes of their own, and each method has one cutoff for them and the slab. Atoms count as bonded within 1.22 times the sum of their covalent radii plus 0.1 Å, and hollows of different stacking aren't told apart. Wavenumbers are with the slab held still, so by the reduced mass the stretch of a bond to one of its atoms is too low, by up to about half where that atom is much the lighter.", "search": "The learned potential PET-MAD relaxed 112 starts, which were made by docking it at random sites. It then tried 96 changes to the lowest. Another learned potential relaxed 144 more starts. DFT relaxed 5 of the proposed structures.", "known_errors": ["Against 9 binding energies of H, O and small molecules on Ru, Rh and Ir, derived from measurements, the mean absolute error was 0.33 eV (29% of the mean size) in rev-vdW-DF2, 0.49 (43%) in r²SCAN+rVV10, 0.33 (29%) in optB88-vdW and 0.29 (25%) in RPBE. In rev-vdW-DF2, all of them were too strong. RPBE's error is mostly that of NH₃ and two alkanes, which it binds too weakly or not at all. In rev-vdW-DF2, 7 differences between them of over 0.2 eV (0.61 on average) were 25% off, and 100% had the right sign. So rev-vdW-DF2 missed our pass mark (0.2 eV and 25%, with differences under 50% off and 85% right in sign). Trends between faces are barely tested. No measured case had a halogen, a precursor or a large ligand, or was on Mo or a compound.", "A random 75 early fragments were searched again, about three times as hard and from another seed. In rev-vdW-DF2 that found a state over 0.1 eV lower (3% of a mean formation energy) in 6 of them, by at most 0.8 eV. The larger ones among them had had about 50 to 65 starts on PET-MAD, where later ones have 112."], "first_starts_that_became_something_else_on_PET-MAD": {"CCCHCHO* + O*": 47, "CCCHC(O)O* + H*": 7, "CCCHCO* + H* + O*": 2, "CCCHOCHO*": 2, "others": 2}, "formation_energy_eV": {"reaction": "4 CH4(g) + 2 H2O(g) → CCCHCH(O)O* + 9 H2(g)", "rev-vdW-DF2": 2.04, "r²SCAN+rVV10": 2.24, "optB88-vdW": 2.09, "RPBE": 4.21, "range": "2.17 eV, 82% of their mean size (0.20 eV without RPBE)", "signs": "agree"}, "in_rev-vdW-DF2": {"bonded": "C to 3 W (×2); C to 1 W; O to 2 W (×2)", "bonds_to_the_slab_Å": {"C1–W(s)": [2.02, 2.23, 2.23], "C2–W(s)": [2.21, 2.25, 2.37], "C3–W(s)": [2.22], "O7–W(s)": [2.13, 2.15], "O8–W(s)": [2.13, 2.14]}, "own_bonds_Å": {"C1–C2": 1.39, "C2–C3": 1.46, "C3–H4": 1.09, "C3–C5": 1.5, "C5–H6": 1.1, "C5–O7": 1.43, "C5–O8": 1.47}, "bader_charge_e": -2.7, "bader_charges_e": {"C1": -0.77, "C2": -0.57, "C3": -0.18, "H4": 0.06, "C5": 0.84, "H6": 0.06, "O7": -1.07, "O8": -1.06}, "work_function_eV": {"clean": 5.02, "with_it": 4.67}, "d_band_centre_of_the_bonded_atoms_when_clean_eV": 0.0, "largest_move_of_a_slab_atom_Å": 0.17, "wavenumbers_cm-1": "204 240 313 365 369 403 433 434 450 525 594 623 689 758 802 848 935 1010 1223 1239 1263 1403 2957 3042", "poses_and_their_eV_above_it_on_the_structures_mesh": [["C to 3 W (×2); C to 1 W; O to 2 W (×2)", 0.0], ["C to 3 W (×2); C to 1 W; O to 1 W; O to 2 W", 0.23], ["C to 3 W (×2); C to 1 W; O to 2 W (×2)", 0.39]], "structure_Å": "C1 0.00 0.00 1.39; C2 1.17 -0.73 1.51; C3 1.96 -1.78 2.15; H4 2.73 -1.48 2.88; C5 1.27 -3.09 2.39; H6 1.14 -3.37 3.45; O7 -0.01 -3.09 1.75; O8 1.93 -4.22 1.73; W(s) 1.50 0.92 0.01; W(s) -0.41 -1.78 0.10; W(s) -1.30 0.86 0.10; W(s) 2.51 -1.64 0.00; W(s) 0.52 -4.39 0.14; W(s) 3.31 -4.31 0.10"}, "run_times": ["a search for a fragment's poses with the learned potential PET-MAD (72 atoms): 557 s on 16 vCPUs (Intel Xeon).", "relaxations with a learned potential, and not DFT (72 atoms): 22 s on one shared H100.", "rev-vdW-DF2 relaxation of a slab, 6 runs (64 to 72 atoms): 78 to 326 s each on 16 vCPUs (AMD EPYC, Intel Xeon).", "rev-vdW-DF2 single point on a slab, with a search for lower electronic states, 3 runs (64 to 72 atoms): 35 to 573 s each on 16 vCPUs (AMD EPYC, Intel Xeon).", "r²SCAN+rVV10 single point on a slab, with a search for lower electronic states, 2 runs (64 to 72 atoms): 161 to 196 s each on 16 vCPUs (AMD EPYC, Intel Xeon).", "optB88-vdW single point on a slab, with a search for lower electronic states, 2 runs (64 to 72 atoms): 70 to 75 s each on 16 vCPUs (AMD EPYC, Intel Xeon).", "RPBE single point on a slab, with a search for lower electronic states, 2 runs (64 to 72 atoms): 36 to 70 s each on 16 vCPUs (AMD EPYC).", "rev-vdW-DF2 force constants of an adsorbate by finite differences in the DFT code, 2 runs (72 atoms): 555 to 612 s each on 16 vCPUs (AMD EPYC)."]}